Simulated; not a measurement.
{"formula": "RbTaH2Cl8", "space_group": "P-1", "property": "Bader charges", "method": {"name": "r²SCAN+rVV10, with Bader's analysis of the density", "program": "our DFT code", "known_error": "In our tests on over 100 crystals, our DFT code's and VASP's mean charges of an element differed by 0.01 e in the median, and by about 0.3 e at most, in perchlorates, where our DFT code's match a calculation with all the electrons."}, "notes": ["Sites are numbered by element in the order of the structure's list, and are given only where an element's atoms differ by 0.05 e or more.", "A Bader charge is not an oxidation state: in a salt it's usually smaller, and in an alloy it also counts how the atoms share the space.", "Our own script averages the atoms' charges, and gives any maximum of the density on a bond between two like atoms of a non-metal or metalloid to those atoms.", "The values leave out spin–orbit coupling.", "The remaining notes are on the crystal's structure and ground state.", "The gap of a halide in r²SCAN+rVV10 is typically 25 to 35% too narrow, by our tests."], "caution": "The crystal's structure or ground state is in some doubt; see the notes after the results.", "structure": {"cell": {"a": 6.18, "b": 6.574, "c": 8.081, "alpha": 75.19, "beta": 77.91, "gamma": 85.87}, "sites": [["Rb", "1a", 0, 0, 0], ["Ta", "1g", 0, 0.5, 0.5], ["H", "2i", 0.4294, 0.2902, 0.1895], ["Cl", "2i", 0.0563, 0.526, 0.7743], ["Cl", "2i", 0.1807, 0.8211, 0.3682], ["Cl", "2i", 0.3399, 0.3134, 0.4599], ["Cl", "2i", 0.4866, 0.2327, 0.043]], "relaxed_in": "r²SCAN+rVV10", "starting_structure": "a calculated one from the Alexandria database"}, "values": {"mean_charges_e": {"Rb": 0.9, "Ta": 2.63, "H": 0.37, "Cl": -0.53}, "charges_of_unlike_sites_e": {"Cl1": -0.6, "Cl2": -0.58, "Cl3": -0.56, "Cl4": -0.39}, "mean_basin_volumes_Å3": {"Rb": 28.9, "Ta": 10.7, "H": 3.7, "Cl": 31.6}}, "ground_state": {"method": "r²SCAN+rVV10", "program": "our DFT code", "energy_above_hull_meV_per_atom": 27, "magnetic_order": "none"}, "notes_on_the_results": {"notes": ["The basins leave out 3% of the cell, where the density is under 0.001 electrons per bohr³.", "The remaining notes are on the crystal's structure and ground state.", "The crystal's strongest bonds, judged by their lengths, formed layers before its relaxation, and now form a three-dimensional network."]}, "run_times": {"this_property": ["Our DFT code, r²SCAN+rVV10 single point with Bader charges (12 atoms, 120 k-points): 13 s on 16 vCPUs (Intel Xeon)."]}}